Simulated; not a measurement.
{"formula": "Cs2Mg(SeO4)2·6H2O", "space_group": "P2_1/c", "property": "electric field gradients and quadrupole couplings", "method": {"name": "r²SCAN", "program": "dft", "known_error": "In our tests on 74 crystals, 83 quadrupole couplings of various elements lay typically 10% from the measured ones, and within 25% four times in five, though small ones can be far off."}, "notes": ["The gradients are for atoms at rest. Vzz is the tensor's principal value of largest size. A coupling is the size of eQVzz/h, for the isotope's tabulated quadrupole moment Q (Stone, IAEA, INDC(NDS)-0833, 2021). A site's number counts its element's sites in the structure's order.", "Our tests had no ²H. Where water or a CH₃, NH₃ or NH₄ group turns, a measured coupling is an average, and can be far smaller.", "The remaining notes are on the crystal's structure and ground state.", "The gap in r²SCAN is typically 20 to 30% too narrow, by our tests."], "caution": "Some of these results are doubtful; see the notes after them.", "structure": {"cell": {"a": 6.476, "b": 12.998, "c": 9.48, "beta": 106.08}, "sites": [["Cs", "4e", 0.3479, 0.1486, 0.6334], ["Mg", "2a", 0, 0, 0], ["H", "4e", 0.011, 0.6799, 0.6489], ["H", "4e", 0.0741, 0.5939, 0.768], ["H", "4e", 0.0909, 0.1276, 0.2327], ["H", "4e", 0.3134, 0.0943, 0.2055], ["H", "4e", 0.3138, 0.6352, 0.5219], ["H", "4e", 0.3331, 0.5582, 0.4017], ["Se", "4e", 0.2595, 0.6447, 0.1012], ["O", "4e", 0.0067, 0.1062, 0.8347], ["O", "4e", 0.0403, 0.6859, 0.1411], ["O", "4e", 0.16, 0.1061, 0.1579], ["O", "4e", 0.1972, 0.5726, 0.9531], ["O", "4e", 0.2852, 0.5632, 0.4909], ["O", "4e", 0.4047, 0.7439, 0.0779], ["O", "4e", 0.4068, 0.5751, 0.2385]], "relaxed_in": "r²SCAN", "starting_structure": "a calculated one from the Materials Project"}, "values": {"sites": {"Cs": {"Vzz_1e21_V_per_m2": 3.96, "asymmetry": 0.21, "isotope": "133Cs", "quadrupole_coupling_size_MHz": 0.328, "highest_NQR_line_MHz": 0.07}, "Mg": {"Vzz_1e21_V_per_m2": -0.81, "asymmetry": 0.55, "Vzz_axis": "towards a neighbouring O", "isotope": "25Mg", "quadrupole_coupling_size_MHz": 3.91, "highest_NQR_line_MHz": 1.12}, "H1": {"Vzz_1e21_V_per_m2": 3.3, "asymmetry": 0.12, "isotope": "2H", "quadrupole_coupling_size_MHz": 0.228, "highest_NQR_line_MHz": 0.178}, "H2": {"Vzz_1e21_V_per_m2": 3.32, "asymmetry": 0.12, "isotope": "2H", "quadrupole_coupling_size_MHz": 0.23, "highest_NQR_line_MHz": 0.179}, "H3": {"Vzz_1e21_V_per_m2": 3.48, "asymmetry": 0.12, "isotope": "2H", "quadrupole_coupling_size_MHz": 0.24, "highest_NQR_line_MHz": 0.187}, "H4": {"Vzz_1e21_V_per_m2": 3.3, "asymmetry": 0.13, "isotope": "2H", "quadrupole_coupling_size_MHz": 0.228, "highest_NQR_line_MHz": 0.178}, "H5": {"Vzz_1e21_V_per_m2": 3.29, "asymmetry": 0.13, "isotope": "2H", "quadrupole_coupling_size_MHz": 0.227, "highest_NQR_line_MHz": 0.178}, "H6": {"Vzz_1e21_V_per_m2": 3.43, "asymmetry": 0.13, "isotope": "2H", "quadrupole_coupling_size_MHz": 0.237, "highest_NQR_line_MHz": 0.185}, "Se": {"Vzz_1e21_V_per_m2": -1.38, "asymmetry": 0.87}, "O1": {"Vzz_1e21_V_per_m2": -13.3, "asymmetry": 0.76, "isotope": "17O", "quadrupole_coupling_size_MHz": 8.22, "highest_NQR_line_MHz": 2.26}, "O2": {"Vzz_1e21_V_per_m2": 17.0, "asymmetry": 0.12, "isotope": "17O", "quadrupole_coupling_size_MHz": 10.5, "highest_NQR_line_MHz": 3.15}, "O3": {"Vzz_1e21_V_per_m2": -13.3, "asymmetry": 0.82, "isotope": "17O", "quadrupole_coupling_size_MHz": 8.21, "highest_NQR_line_MHz": 2.24}, "O4": {"Vzz_1e21_V_per_m2": 17.4, "asymmetry": 0.05, "isotope": "17O", "quadrupole_coupling_size_MHz": 10.7, "highest_NQR_line_MHz": 3.22}, "O5": {"Vzz_1e21_V_per_m2": -13.3, "asymmetry": 0.74, "isotope": "17O", "quadrupole_coupling_size_MHz": 8.23, "highest_NQR_line_MHz": 2.27}, "O6": {"Vzz_1e21_V_per_m2": 17.0, "asymmetry": 0.08, "isotope": "17O", "quadrupole_coupling_size_MHz": 10.5, "highest_NQR_line_MHz": 3.15}, "O7": {"Vzz_1e21_V_per_m2": 16.9, "asymmetry": 0.12, "isotope": "17O", "quadrupole_coupling_size_MHz": 10.5, "highest_NQR_line_MHz": 3.13}}}, "ground_state": {"method": "r²SCAN", "program": "dft", "energy_above_hull_meV_per_atom": 0, "magnetic_order": "none"}, "notes_on_the_results": {"notes": ["Where the asymmetry is near 1, Vzz's sign and axis say little."]}, "run_times": {"this_property": ["r²SCAN single point with electric field gradients (62 atoms, 48 k-points): 44 s on 16 vCPUs (Intel Xeon)."]}}